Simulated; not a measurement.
{"formula": "Sc5Pd6Ga", "space_group": "Immm", "property": "optical response and colour of a metal", "method": {"name": "r²SCAN", "program": "dft", "known_error": "In our tests on 21 metals, its reflectance near 633 nm missed the measured one by 4 percentage points in the median, but by 19 to 28 in copper, TiN and AuAl₂, and in an earlier test by 38 in VN."}, "notes": ["The spectrum is that of independent particles, without local fields or spin–orbit coupling. The free electrons' damping isn't calculated, but taken as 0.1 eV. The transitions between bands are smeared by 0.1 eV, and their lifetimes, which would smooth peaks and dips, are left out.", "A reflectance is a flat surface's at normal incidence, and the colour is that of its mirror reflection in daylight. They and ε are means over polarisations. The film is free-standing and has that mean ε, and the sunlight is AM1.5G. The sphere is far smaller than the wavelength, and a value for a range is a mean over photon energy. The dip is the lowest clear local minimum from 390 to 750 nm, and its place is only rough.", "The lowest plasmon is taken as the first energy at which ε₁ rises through zero with an ε₂ under 2, or under 5 if that zero is sharp. The strongest peak of energy loss can lie far higher. Over 8 eV ε₁ often grazes zero, so the plasmon can be many eV wide, and another zero could have counted. Its energy hasn't been tested against measurement."], "structure": {"cell": {"a": 4.601, "b": 6.557, "c": 13.737}, "sites": [["Sc", "2a", 0, 0, 0], ["Sc", "4i", 0, 0, 0.3413], ["Sc", "4j", 0.5, 0, 0.1698], ["Pd", "4h", 0, 0.2603, 0.5], ["Pd", "8l", 0, 0.2511, 0.1661], ["Ga", "2d", 0.5, 0, 0.5]], "relaxed_in": "r²SCAN", "starting_structure": "a calculated one from the Alexandria database"}, "values": {"unscreened_plasma_energy_of_free_electrons_eV": 4.57, "least_unscreened_plasma_energy_over_polarisations_eV": 3.97, "polarisation_of_plasmon_and_onset": "along b", "lowest_plasmon_eV": 11.56, "interband_onset_eV": null, "reflectance_percent": {"450 nm": 29, "550 nm": 38, "633 nm": 53, "650 nm": 56}, "permittivity_at_633_nm": {"ε1": -4.1, "ε2": 6.5}, "dip_in_reflectance": {"wavelength_nm": 410, "reflectance_percent": 28}, "interband_ε2": {"0.5 eV": 114, "0.75 eV": 47, "1 eV": 23, "1.25 eV": 13, "1.5 eV": 8.7, "2 eV": 6.2, "3 eV": 6.2, "5 eV": 14}, "plasmonic_quality_−ε1/ε2_at_633_nm": 0.62, "colour_CIELAB": {"L*": 69, "a*": 7, "b*": 14, "C*": 16}, "sunlight_absorbed_by_an_opaque_piece_percent": 38, "daylight_through_a_10_nm_film_percent": 52, "width_of_hyperbolic_range_eV": 0.0, "absorption_of_a_small_sphere_in_water_um2_per_um3": {"400 to 700 nm": 28, "700 to 1350 nm": 6.0}, "mean_interband_ε2_from_800_to_2500_nm": 34}, "ground_state": {"method": "r²SCAN", "program": "dft", "energy_above_hull_meV_per_atom": 36, "magnetic_order": "none"}, "notes_on_the_results": {"notes": ["The free electrons' plasma energy is 4.57 eV (4.2 along a, 5.4 along b and 4.0 along c). The plasmon is given for light polarised along b, where the crystal conducts best. That polarisation's ε₁ first rises through zero at 2.48 eV, but with an ε₂ of 6.7 that is too damped to count as a plasmon. The lowest zero that is sharp, or has little loss, is the plasmon at 11.56 eV.", "Up to 8 eV, the mean ε₂ of the transitions between bands has a local peak of 16 at 4.8 eV. For light polarised along b, the ε₂ of the transitions between bands is already over 1 at 0.3 eV, the lowest energy that is looked at, so no onset is given. A clear window, in which it stays under 1 just above the plasmon, is looked for only where the plasmon lies under 5 eV.", "Between 0.5 and 5 eV, a small sphere of it in water absorbs with its most prominent peak at 2.06 eV, where its cross-section for each volume is 34 μm² per μm³ and ε is −2.5 + 6.1i for the polarisation that absorbs most. The sphere's plasmon needs ε₁ near −3.5 and a small ε₂.", "From 2.28 eV to 2.48 eV, ε₁ is negative for one polarisation and positive for another. But to count as hyperbolic it has to be larger in size than ε₂ in both, and no such range is 0.05 eV wide. Within that stretch it comes nearest at 2.36 eV, where ε is 0.46 + 6.5i along a, −0.27 + 7.1i along b and −0.44 + 6.5i along c."]}, "run_times": {"this_property": ["r²SCAN single point with independent-particle optics (12 atoms, 320 k-points, 160-point k-mesh for the optics, 208 bands, k·p interpolation between the k-points): 1.9 min on 4 vCPUs (AMD EPYC)."]}}